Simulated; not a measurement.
{"formula": "Au4InSn5", "space_group": "Immm", "property": "optical response and colour of a metal", "method": {"name": "r²SCAN", "program": "dft", "known_error": "In our tests on 21 metals, its reflectance near 633 nm missed the measured one by 4 percentage points in the median, but by 19 to 28 in copper, TiN and AuAl₂, and in an earlier test by 38 in VN."}, "notes": ["The spectrum is that of independent particles, without local fields or spin–orbit coupling. The free electrons' damping isn't calculated, but taken as 0.1 eV. The transitions between bands are smeared by 0.1 eV, and their lifetimes, which would smooth peaks and dips, are left out.", "A reflectance is a flat surface's at normal incidence, and the colour is that of its mirror reflection in daylight. They and ε are means over polarisations. The film is free-standing and has that mean ε, and the sunlight is AM1.5G. The sphere is far smaller than the wavelength, and a value for a range is a mean over photon energy.", "r²SCAN puts the filled d bands of Au too high, so any transitions from them begin too low, in a true metal by some tenths of an eV.", "The lowest plasmon is taken as the first energy at which ε₁ rises through zero with an ε₂ under 2, or under 5 if that zero is sharp. The strongest peak of energy loss can lie far higher. Over 8 eV ε₁ often grazes zero, so the plasmon can be many eV wide, and another zero could have counted. Its energy hasn't been tested against measurement."], "values": {"unscreened_plasma_energy_of_free_electrons_eV": 5.26, "least_unscreened_plasma_energy_over_polarisations_eV": 4.74, "polarisation_of_plasmon_and_onset": "along a", "lowest_plasmon_eV": 11.7, "interband_onset_eV": null, "reflectance_percent": {"450 nm": 67, "550 nm": 72, "633 nm": 77, "650 nm": 77}, "permittivity_at_633_nm": {"ε1": -21, "ε2": 19}, "interband_ε2": {"0.5 eV": 95, "0.75 eV": 82, "1 eV": 68, "1.25 eV": 51, "1.5 eV": 34, "2 eV": 18, "3 eV": 9.7, "5 eV": 3.9}, "plasmonic_quality_−ε1/ε2_at_633_nm": 1.1, "colour_CIELAB": {"L*": 88, "a*": 1, "b*": 4, "C*": 4}, "sunlight_absorbed_by_an_opaque_piece_percent": 25, "daylight_through_a_10_nm_film_percent": 22, "width_of_hyperbolic_range_eV": 0.0, "absorption_of_a_small_sphere_in_water_um2_per_um3": {"400 to 700 nm": 14, "700 to 1350 nm": 2.5}, "mean_interband_ε2_from_800_to_2500_nm": 65}, "structure": {"cell": {"a": 4.389, "b": 7.406, "c": 15.721}, "sites": [["Au", "4g", 0, 0.2367, 0], ["Au", "4i", 0, 0, 0.292], ["In", "2b", 0, 0.5, 0.5], ["Sn", "2c", 0.5, 0.5, 0], ["Sn", "8l", 0, 0.28, 0.1722]], "relaxed_in": "r²SCAN", "starting_structure": "a calculated one from the Alexandria database"}, "ground_state": {"method": "r²SCAN", "program": "dft", "energy_above_hull_meV_per_atom": 57, "magnetic_order": "none"}, "notes_on_the_results": {"notes": ["The free electrons' plasma energy is 5.26 eV (6.1 along a, 4.8 along b and 4.7 along c). The plasmon is given for light polarised along a, where the crystal conducts best. With the transitions between bands, the lowest plasmon lies at 11.70 eV, where that polarisation's ε₁ rises through zero and ε₂, with the free electrons' part, is 0.85.", "For light polarised along a, the ε₂ of the transitions between bands is already over 1 at 0.3 eV, the lowest energy that is looked at, so no onset is given. A clear window, in which it stays under 1 just above the plasmon, is looked for only where the plasmon lies under 5 eV.", "At 633 nm, depending on the polarisation, it reflects 78% along a, 77% along b and 75% along c, a contrast of 3 points.", "The absorption of a small sphere of it in water has no strong, clear peak between 0.5 and 5 eV, but rises to 138 μm² per μm³ by 5 eV. The sphere's plasmon needs ε₁ near −3.5 and a small ε₂."]}, "run_times": {"this_property": ["r²SCAN single point with independent-particle optics (10 atoms, 240 k-points, 60-point k-mesh for the optics, 153 bands, k·p interpolation between the k-points): 2.0 min on 4 vCPUs (AMD EPYC)."]}}